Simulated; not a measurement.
{"formula": "HfTiIr6", "space_group": "P4/mmm", "property": "optical response and colour of a metal", "method": {"name": "r²SCAN", "program": "dft", "known_error": "In our tests on 21 metals, its reflectance near 633 nm missed the measured one by 4 percentage points in the median, but by 19 to 28 in copper, TiN and AuAl₂, and in an earlier test by 38 in VN."}, "notes": ["The spectrum is that of independent particles, without local fields or spin–orbit coupling. The free electrons' damping isn't calculated, but taken as 0.1 eV. The transitions between bands are smeared by 0.1 eV, and their lifetimes, which would smooth peaks and dips, are left out.", "A reflectance is a flat surface's at normal incidence, and the colour is that of its mirror reflection in daylight. They and ε are means over polarisations. The film is free-standing and has that mean ε, and the sunlight is AM1.5G. The sphere is far smaller than the wavelength, and a value for a range is a mean over photon energy. The dip is the lowest clear local minimum from 390 to 750 nm, and its place is only rough.", "The lowest plasmon is taken as the first energy at which ε₁ rises through zero with an ε₂ under 2, or under 5 if that zero is sharp."], "values": {"unscreened_plasma_energy_of_free_electrons_eV": 5.73, "least_unscreened_plasma_energy_over_polarisations_eV": 5.63, "polarisation_of_plasmon_and_onset": "none, as they are those of the mean ε", "lowest_plasmon_eV": null, "interband_onset_eV": null, "reflectance_percent": {"450 nm": 63, "550 nm": 57, "633 nm": 50, "650 nm": 50}, "permittivity_at_633_nm": {"ε1": 14, "ε2": 22}, "dip_in_reflectance": {"wavelength_nm": 700, "reflectance_percent": 48}, "interband_ε2": {"0.5 eV": 56, "0.75 eV": 30, "1 eV": 34, "1.25 eV": 36, "1.5 eV": 22, "2 eV": 22, "3 eV": 25, "5 eV": 12}, "colour_CIELAB": {"L*": 80, "a*": -4, "b*": -6, "C*": 7}, "sunlight_absorbed_by_an_opaque_piece_percent": 39, "daylight_through_a_10_nm_film_percent": 13, "width_of_hyperbolic_range_eV": 0.0, "absorption_of_a_small_sphere_in_water_um2_per_um3": {"400 to 700 nm": 7.6, "700 to 1350 nm": 5.1}, "mean_interband_ε2_from_800_to_2500_nm": 33}, "structure": {"cell": {"a": 5.521, "c": 3.886}, "sites": [["Hf", "1a", 0, 0, 0], ["Ti", "1c", 0.5, 0.5, 0], ["Ir", "2f", 0, 0.5, 0], ["Ir", "4k", 0.2563, 0.2563, 0.5]], "relaxed_in": "r²SCAN", "starting_structure": "a calculated one from the Alexandria database"}, "ground_state": {"method": "r²SCAN", "program": "dft", "energy_above_hull_meV_per_atom": 8, "magnetic_order": "none"}, "notes_on_the_results": {"notes": ["The free electrons' plasma energy is 5.73 eV (5.6 across c and 5.9 along c). The mean ε₁ first rises through zero at 1.57 eV, but with an ε₂ of 21 that is too damped to count as a plasmon. The mean ε has no plasmon up to 24 eV.", "Up to 8 eV, the mean ε₂ of the transitions between bands has local peaks of 41 at 1.1 eV and 40 at 2.5 eV. It is already over 1 at 0.3 eV, the lowest energy that is looked at, so no onset is given.", "Between 0.5 and 5 eV, a small sphere of it in water absorbs with its most prominent peak at 1.64 eV, where its cross-section for each volume is 8.2 μm² per μm³ and ε is 2.5 + 18i for the polarisation that absorbs most. By 5 eV that cross-section has risen further, to 41. The sphere's plasmon needs ε₁ near −3.5 and a small ε₂.", "From 1.03 eV to 1.19 eV, ε₁ is negative for one polarisation and positive for another, and that is the widest of several such stretches. But to count as hyperbolic it has to be larger in size than ε₂ in both, and no such range is 0.05 eV wide. Within that stretch it comes nearest at 1.11 eV, where ε is −9.0 + 44i across c and 7.0 + 40i along c."]}, "run_times": {"this_property": ["r²SCAN single point with independent-particle optics (8 atoms, 504 k-points, 252-point k-mesh for the optics, 150 bands, k·p interpolation between the k-points): 2.3 min on 4 vCPUs (Intel Xeon)."]}}